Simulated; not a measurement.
{"formula": "AgTeF5", "space_group": "C2/c", "property": "relaxed structure and formation energy", "method": {"name": "r²SCAN", "program": "our DFT code", "known_error": "On oxides and halides in our tests, it missed measured formation enthalpies by 0.07 eV per atom and volumes by 1% on average. Its competing phases and elements may have used any of our builds. Put on one zero, their energies agreed within 0.13 meV per atom in nine of ten, but about one magnetic run in fifty ended in another state."}, "notes": ["A learned potential took the relaxation's first steps, and DFT finished it. No distortion of lower symmetry was looked for, except any that an order of spins or orbitals brings, so the crystal may be unstable against one.", "The values with spin–orbit coupling rest on a further run, with no atom moved. All the others leave it out. In our tests on six compounds, our DFT code and VASP differed by 0.01 eV per atom on average in the coupling's effect on the formation energy.", "The hull is built from a list of measured and predicted phases of these elements, in the same method. Most of those were relaxed by a learned potential and then loosely by DFT, which in a few left the potential's cell as it was.", "In our tests the cohesive energies of 22 transition metals missed by 0.4 eV per atom on average, and a compound carries its elements' errors in proportion.", "A label such as F1 counts that element's sites, in the structure's order.", "The formation energy is relative to fcc Ag, trigonal Te and F₂ molecules.", "r²SCAN puts Cu's and Ag's filled d levels too high, so such a compound's gap is typically 1 to 2 eV too narrow, and can close."], "caution": "Some of these results are doubtful; see the notes after them.", "values": {"formation_energy_eV_per_atom": -1.789, "energy_above_hull_meV_per_atom": 174, "cohesive_energy_eV_per_atom": 3.15, "band_gap_eV": 1.56, "gap_is_direct": true, "least_direct_gap_eV": 1.56, "density_g_per_cm3": 4.39, "volume_Å3_per_atom": 17.85, "magnetic_order": "none", "formation_energy_with_spin_orbit_eV_per_atom": -1.775, "band_gap_with_spin_orbit_eV": 1.46, "least_direct_gap_with_spin_orbit_eV": 1.46, "dimensions_of_bonding": 3, "is_polar": false, "nearest_neighbours_Å": {"Te–F": 2.03, "Ag–F": 2.32}, "neighbours": {"Ag": "6 F (2 at 2.32, 2 at 2.50 and 2 at 2.70 Å) [1 more F at 2.94 Å]", "Te": "6 F (2 at 2.03, 2 at 2.04 and 2 at 2.18 Å) [TeF₆ octahedron]", "F1": "2 Te at 2.18 Å (164° apart)", "F2": "1 Te at 2.04 Å and 2 Ag at 2.50 and 2.70 Å", "F3": "1 Te at 2.03 Å and 1 Ag at 2.32 Å (Te–F–Ag 161°)"}, "lowest_mixture_of_other_formulas": [{"formula": "Ag7Te6F31", "space_group": "P1", "share_of_atoms": 0.786, "formation_energy_eV_per_atom": -1.921, "structure_is_by_analogy": true}, {"formula": "AgTe2F9", "space_group": "P-1", "share_of_atoms": 0.214, "formation_energy_eV_per_atom": -2.075, "structure_is_by_analogy": true}], "energy_above_that_mixture_meV_per_atom": 166}, "structure": {"cell": {"a": 9.435, "b": 6.763, "c": 8.629, "beta": 114.83}, "sites": [["Ag", "4e", 0, 0.4801, 0.25], ["Te", "4a", 0, 0, 0], ["F", "4e", 0, 0.0446, 0.25], ["F", "8f", 0.0453, 0.2949, 0.9967], ["F", "8f", 0.2316, 0.0624, 0.6171]], "relaxed_in": "r²SCAN", "before_relaxation": {"source": "a calculated one from the Alexandria database", "space_group": "C2/c", "cell": {"a": 9.859, "b": 7.122, "c": 8.729, "beta": 117.09}, "sites": [["Ag", "4e", 0, 0.4979, 0.25], ["Te", "4a", 0, 0, 0], ["F", "4e", 0, 0.0052, 0.25], ["F", "8f", 0.0025, 0.2892, 0.9983], ["F", "8f", 0.233, 0.0036, 0.619]]}}, "notes_on_the_results": {"notes": ["The crystal's relaxation moved far from the starting structure.", "Through its 6 F, Ag shares edges with 2 Ag, and corners with 6 Te. Through its 6 F, Te shares corners with 6 Ag and 2 Te (Te–F–Te 164°).", "The crystal lies 174 meV per atom above another structure of this formula, one built by analogy with a form of TlTeF₅, in space group Pnma. That structure has a formation energy of −1.963 eV per atom and 14.9 Å³ per atom, and is listed with 28 atoms in its primitive cell. On its own mesh of k-points, that structure's gap is 4.0 eV in r²SCAN.", "No moments survive from a start with parallel spins.", "The band gap is direct, at the zone-boundary point k = (0.5, 0.5, 0). Here k is in the reciprocal axes of the conventional cell."]}, "run_times": {"relaxation_and_ground_state": ["The learned potential PET-MAD, first guess at the structure, which DFT may not use (14 atoms): 10 s on 4 vCPUs (Intel Xeon).", "Our DFT code, r²SCAN single point, 2 runs (14 atoms): 8 s (30 k-points) and 15 s (45 k-points, spin-polarised) on 4 vCPUs (AMD EPYC).", "Our DFT code, r²SCAN relaxation, 2 runs (14 atoms): 9 s (180 k-points, 2 steps) and 23 s (45 k-points, 17 steps) on 16 vCPUs (AMD EPYC).", "Our DFT code, r²SCAN single point with band energies (14 atoms, 45 k-points, bands at 107 k-points): 11 s on 16 vCPUs (AMD EPYC).", "Our DFT code, r²SCAN single point with band energies, 2 runs (14 atoms, 45 k-points): 11 s (bands at 15 k-points) and 16 s (bands at 35 k-points) on 4 vCPUs (AMD EPYC).", "Our DFT code, r²SCAN+SOC single point with band energies (14 atoms, 30 k-points, bands at 10 k-points): 10 s on 16 vCPUs (AMD EPYC).", "Together these used 18 vCPU-minutes."]}}